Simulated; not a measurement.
{"formula": "Zr3CSbN", "space_group": "P-3m1", "property": "optical response and colour of a metal", "method": {"name": "r²SCAN", "program": "dft", "known_error": "In our tests on 21 metals, its reflectance near 633 nm missed the measured one by 4 percentage points in the median, but by 19 to 28 in copper, TiN and AuAl₂, and in an earlier test by 38 in VN."}, "notes": ["The spectrum is that of independent particles, without local fields or spin–orbit coupling. The free electrons' damping isn't calculated, but taken as 0.1 eV. The transitions between bands are smeared by 0.1 eV, and their lifetimes, which would smooth peaks and dips, are left out.", "A reflectance is a flat surface's at normal incidence, and the colour is that of its mirror reflection in daylight. They and ε are means over polarisations. The film is free-standing and has that mean ε, and the sunlight is AM1.5G. The sphere is far smaller than the wavelength, and a value for a range is a mean over photon energy.", "The lowest plasmon is taken as the first energy at which ε₁ rises through zero with an ε₂ under 2, or under 5 if that zero is sharp. The strongest peak of energy loss can lie far higher. Over 8 eV ε₁ often grazes zero, so the plasmon can be many eV wide, and another zero could have counted. Its energy hasn't been tested against measurement."], "structure": {"cell": {"a": 3.385, "c": 19.225}, "sites": [["Zr", "1a", 0, 0, 0], ["Zr", "1b", 0, 0, 0.5], ["Zr", "2d", "1/3", "2/3", 0.1286], ["Zr", "2d", "1/3", "2/3", 0.3664], ["C", "2d", "1/3", "2/3", 0.5726], ["Sb", "2c", 0, 0, 0.2463], ["N", "2d", "1/3", "2/3", 0.9331]], "relaxed_in": "r²SCAN", "starting_structure": "a calculated one from the Open Quantum Materials Database"}, "values": {"unscreened_plasma_energy_of_free_electrons_eV": 4.36, "least_unscreened_plasma_energy_over_polarisations_eV": 3.85, "polarisation_of_plasmon_and_onset": "across c", "lowest_plasmon_eV": 18.11, "interband_onset_eV": null, "reflectance_percent": {"450 nm": 48, "550 nm": 60, "633 nm": 64, "650 nm": 64}, "permittivity_at_633_nm": {"ε1": -8.9, "ε2": 20}, "interband_ε2": {"0.5 eV": 83, "0.75 eV": 51, "1 eV": 37, "1.25 eV": 29, "1.5 eV": 29, "2 eV": 19, "3 eV": 9.5, "5 eV": 8.9}, "plasmonic_quality_−ε1/ε2_at_633_nm": 0.45, "colour_CIELAB": {"L*": 82, "a*": 1, "b*": 11, "C*": 11}, "sunlight_absorbed_by_an_opaque_piece_percent": 37, "daylight_through_a_10_nm_film_percent": 29, "width_of_hyperbolic_range_eV": 0.0, "absorption_of_a_small_sphere_in_water_um2_per_um3": {"400 to 700 nm": 21, "700 to 1350 nm": 4.5}, "mean_interband_ε2_from_800_to_2500_nm": 42}, "ground_state": {"method": "r²SCAN", "program": "dft", "energy_above_hull_meV_per_atom": 115, "magnetic_order": "none"}, "notes_on_the_results": {"notes": ["The free electrons' plasma energy is 4.36 eV (4.6 across c and 3.9 along c). The plasmon is given for light polarised across c, where the crystal conducts best. That polarisation's ε₁ first rises through zero at 3.44 eV, but with an ε₂ of 8.3 that is too damped to count as a plasmon. The lowest zero that is sharp, or has little loss, is the plasmon at 18.11 eV.", "For light polarised across c, the ε₂ of the transitions between bands is already over 1 at 0.3 eV, the lowest energy that is looked at, so no onset is given. A clear window, in which it stays under 1 just above the plasmon, is looked for only where the plasmon lies under 5 eV.", "At 633 nm, depending on the polarisation, it reflects 67% across c and 60% along c, a contrast of 7 points.", "The absorption of a small sphere of it in water has no strong, clear peak between 0.5 and 5 eV, but rises to 49 μm² per μm³ by 5 eV. The sphere's plasmon needs ε₁ near −3.5 and a small ε₂.", "From 6.11 eV to 6.78 eV, ε₁ is negative for one polarisation and positive for another, and that is the widest of several such stretches. But to count as hyperbolic it has to be larger in size than ε₂ in both, and no such range is 0.05 eV wide. Within that stretch it comes nearest at 6.51 eV, where ε is 1.3 + 7.2i across c and −1.6 + 9.0i along c."]}, "run_times": {"this_property": ["r²SCAN single point with independent-particle optics (12 atoms, 441 k-points, 150 bands, k·p interpolation between the k-points): 1.8 min on 4 vCPUs (Intel Xeon)."]}}